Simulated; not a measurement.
{"material": "amorphous Si₀.₉B₀.₁O₁.₉₅ on 3C-SiC", "family": "amorphous insulators on silicon, germanium and other cubic channels", "design": {"channel": "3C-SiC", "host": "Si", "guest": "B", "share": 0.1, "nitrogen": 0}, "what": "one periodic stack of amorphous Si₀.₉B₀.₁O₁.₉₅ and 3C-SiC(001), with two interfaces", "formula": "B4C60O88Si101", "method": "A stack is periodic, with two abrupt interfaces on 3C-SiC(001), and has no native oxide, interlayer, hydrogen or fixed charge. Both of the channel's faces end in Si. The insulator has just enough extra anions to take the electrons of the faces' cut bonds. The insulator was melted and quenched between the faces by the learned potential PET-MAD, with every mass set to 25 u, under restraints that keep the channel whole, its back bonds free of anions, the anions apart and the film unpolarised. Then r²SCAN relaxed it for up to about eight steps at one k-point, with the channel's inner planes held, and lined up the two sides by the potentials at their atoms. The insulator's edges are medians over 6 cells of the glass alone, which PET-MAD quenched and r²SCAN relaxed. They are from PBE0 with 1/ε∞ of exact exchange, in one snapshot of PET-MAD's zero-point and 300 K vibrations. The channel's edges are HSE06's at r²SCAN's lattice, with the valence edge raised as spin–orbit coupling raises r²SCAN's. The code is our DFT code, but for the channel's lattice and spin–orbit shift and the glass's ε∞, which are VASP's.", "check_against_measurements": {"summary": "This method failed its check, against internal photoemission from one group on 12 channels and photoemission from seven groups on silicon. Between channels, a change in the insulator's conduction edge over the channel's valence edge was 0.68 eV off (root mean square), where 0.5 was allowed and predicting no change gives 0.70. A change of insulator was 0.69 eV off for electrons, against 0.64, and 0.87 for holes, against 0.92. Without silica, both were about twice as far off as predicting no change. Against internal photoemission, the conduction edges of insulators other than silica lay 0.5 eV too low on silicon, on average, and 0.5 eV too high on germanium. Barriers for holes were 0.7 eV too high on average, and Al₂O₃'s and HfO₂'s on silicon 0.9 to 2.3 eV too high. Nine of the alloy channels weren't compared, SiGe among them. The channel's gap, which the barrier for electrons subtracts, is unchecked, as are the density, the permittivity and the bonds.", "properties": {}}, "caveats": ["The potential feels no long-range field, and it sets where the ions near the interface end up, and so the interface's dipole. Melting eight pairs again in r²SCAN moved their mean barriers by up to 0.7 eV, and the standard errors leave that out.", "A stack has a gap if r²SCAN gives it over 0.3 eV at its one k-point. The others are averaged in, and the mean is unsound if they are the majority.", "By our own rule, a cell is partly crystallised if its cations' strongest Bragg peak is over half a perfect crystal's. Glassy ones have 0.15 to 0.4 of it, and some lie between.", "The hybrid's gaps of these glasses can miss those of real films by about 2 eV either way. Silica's is 9.9 eV against a measured 8.9 (Afanas'ev and Stesmans, 2000)."], "against_photoemission": "This very pair wasn't compared. In the check's SiO₂ on 3C-SiC, the insulator's conduction edge over the channel's valence edge is within 0.1 eV of one group's measured value, and the barrier for holes is 1.09 eV above what follows from that group's gap of the insulator. This design may miss by another amount.", "this_stack": {"electron_barrier_ev": 3.837, "hole_barrier_ev": 3.962, "r2scan_gap_at_one_k_point_ev": 2.643}, "mean_of_all_stacks": {"electron_barrier_ev": 3.853, "hole_barrier_ev": 3.946, "percent_with_a_gap": 100.0}, "partly_crystallised": false, "strongest_bragg_peak_of_the_cations": 0.193, "mean_atom_of_the_channel_faces": {"bonds_to_insulator_anions": 2.0, "bonds_to_insulator_cations": 0.0, "bonds_along_the_face": 0.0, "share_with_under_four_bonds": 0.0}, "largest_force_left_ev_angstrom": 0.062, "quench_ps": 13.8, "structure_from_learned_potential": {"lattice_angstrom": [[8.708, 4.354, 0.0], [-4.354, 8.708, 0.0], [0.0, 0.0, 31.755]], "sites_fractional": [["Si", 0.9661, 0.9797, 0.4157], ["Si", 0.3143, 0.1161, 0.4116], ["Si", 0.2209, 0.409, 0.4086], ["Si", 0.5091, 0.5019, 0.41], ["Si", 0.3915, 0.7981, 0.4102], ["Si", 0.6799, 0.8903, 0.4078], ["Si", 0.5995, 0.1862, 0.4079], ["Si", 0.9322, 0.3199, 0.4194], ["Si", 0.8021, 0.601, 0.4108], ["Si", 0.0981, 0.6997, 0.4107], ["C", 0.2568, 0.2544, 0.3756], ["C", 0.3416, 0.9534, 0.3787], ["C", 0.4501, 0.65, 0.3766], ["C", 0.5594, 0.3484, 0.3776], ["C", 0.6457, 0.0424, 0.3736], ["C", 0.7454, 0.7446, 0.3758], ["C", 0.8571, 0.448, 0.3797], ["C", 0.9499, 0.1503, 0.3844], ["C", 0.0429, 0.8503, 0.3783], ["C", 0.1547, 0.5542, 0.3763], ["Si", 0.1004, 0.1991, 0.3446], ["Si", 0.1942, 0.9017, 0.3437], ["Si", 0.3015, 0.6016, 0.3419], ["Si", 0.4055, 0.3012, 0.3418], ["Si", 0.4941, 0.9983, 0.3416], ["Si", 0.5981, 0.6981, 0.3418], ["Si", 0.7071, 0.3992, 0.3435], ["Si", 0.801, 0.1006, 0.3438], ["Si", 0.8967, 0.7987, 0.3425], ["Si", 0.0031, 0.5001, 0.3431], ["C", 0.15, 0.05, 0.3085], ["C", 0.45, 0.15, 0.3085], ["C", 0.35, 0.45, 0.3085], ["C", 0.65, 0.55, 0.3085], ["C", 0.55, 0.85, 0.3085], ["C", 0.85, 0.95, 0.3085], ["C", 0.75, 0.25, 0.3085], ["C", 0.05, 0.35, 0.3085], ["C", 0.95, 0.65, 0.3085], ["C", 0.25, 0.75, 0.3085], ["Si", 0.0, 0.0, 0.2742], ["Si", 0.3, 0.1, 0.2742], ["Si", 0.2, 0.4, 0.2742], ["Si", 0.5, 0.5, 0.2742], ["Si", 0.4, 0.8, 0.2742], ["Si", 0.7, 0.9, 0.2742], ["Si", 0.6, 0.2, 0.2742], ["Si", 0.9, 0.3, 0.2742], ["Si", 0.8, 0.6, 0.2742], ["Si", 0.1, 0.7, 0.2742], ["C", 0.25, 0.25, 0.24], ["C", 0.35, 0.95, 0.24], ["C", 0.45, 0.65, 0.24], ["C", 0.55, 0.35, 0.24], ["C", 0.65, 0.05, 0.24], ["C", 0.75, 0.75, 0.24], ["C", 0.85, 0.45, 0.24], ["C", 0.95, 0.15, 0.24], ["C", 0.05, 0.85, 0.24], ["C", 0.15, 0.55, 0.24], ["Si", 0.1, 0.2, 0.2057], ["Si", 0.2, 0.9, 0.2057], ["Si", 0.3, 0.6, 0.2057], ["Si", 0.4, 0.3, 0.2057], ["Si", 0.5, 1.0, 0.2057], ["Si", 0.6, 0.7, 0.2057], ["Si", 0.7, 0.4, 0.2057], ["Si", 0.8, 0.1, 0.2057], ["Si", 0.9, 0.8, 0.2057], ["Si", 1.0, 0.5, 0.2057], ["C", 0.15, 0.05, 0.1714], ["C", 0.45, 0.15, 0.1714], ["C", 0.35, 0.45, 0.1714], ["C", 0.65, 0.55, 0.1714], ["C", 0.55, 0.85, 0.1714], ["C", 0.85, 0.95, 0.1714], ["C", 0.75, 0.25, 0.1714], ["C", 0.05, 0.35, 0.1714], ["C", 0.95, 0.65, 0.1714], ["C", 0.25, 0.75, 0.1714], ["Si", 0.0, 0.0, 0.1371], ["Si", 0.3, 0.1, 0.1371], ["Si", 0.2, 0.4, 0.1371], ["Si", 0.5, 0.5, 0.1371], ["Si", 0.4, 0.8, 0.1371], ["Si", 0.7, 0.9, 0.1371], ["Si", 0.6, 0.2, 0.1371], ["Si", 0.9, 0.3, 0.1371], ["Si", 0.8, 0.6, 0.1371], ["Si", 0.1, 0.7, 0.1371], ["C", 0.25, 0.25, 0.1028], ["C", 0.35, 0.95, 0.1028], ["C", 0.45, 0.65, 0.1028], ["C", 0.55, 0.35, 0.1028], ["C", 0.65, 0.05, 0.1028], ["C", 0.75, 0.75, 0.1028], ["C", 0.85, 0.45, 0.1028], ["C", 0.95, 0.15, 0.1028], ["C", 0.05, 0.85, 0.1028], ["C", 0.15, 0.55, 0.1028], ["Si", 0.1017, 0.2036, 0.068], ["Si", 0.1999, 0.906, 0.0691], ["Si", 0.2957, 0.6031, 0.0699], ["Si", 0.3963, 0.2999, 0.0664], ["Si", 0.5035, 0.0029, 0.0667], ["Si", 0.6013, 0.7011, 0.0701], ["Si", 0.6987, 0.3982, 0.069], ["Si", 0.7949, 0.1005, 0.0669], ["Si", 0.8975, 0.8022, 0.0692], ["Si", 0.9979, 0.5032, 0.0706], ["C", 0.1539, 0.056, 0.0318], ["C", 0.4537, 0.1514, 0.028], ["C", 0.3362, 0.4547, 0.0339], ["C", 0.6485, 0.5506, 0.0371], ["C", 0.5541, 0.8482, 0.0345], ["C", 0.8443, 0.9484, 0.0327], ["C", 0.7441, 0.2515, 0.0314], ["C", 0.0435, 0.3565, 0.037], ["C", 0.9488, 0.652, 0.0366], ["C", 0.2477, 0.755, 0.0369], ["Si", 0.9965, 0.0049, 0.0015], ["Si", 0.3104, 0.0789, 0.9945], ["Si", 0.1716, 0.4338, 0.0008], ["Si", 0.4905, 0.5182, 0.0059], ["Si", 0.3999, 0.795, 0.0043], ["Si", 0.7044, 0.8713, 0.9975], ["Si", 0.594, 0.2375, 0.9921], ["Si", 0.9019, 0.2993, 0.0011], ["Si", 0.8029, 0.5876, 0.004], ["Si", 0.0938, 0.7183, 0.0038], ["O", 0.1331, 0.0742, 0.523], ["Si", 0.491, 0.9208, 0.6121], ["O", 0.7502, 0.1169, 0.794], ["O", 0.9729, 0.0219, 0.8389], ["O", 0.835, 0.1865, 0.6095], ["O", 0.8948, 0.2385, 0.734], ["O", 0.6634, 0.3467, 0.7393], ["O", 0.6646, 0.1974, 0.6692], ["O", 0.4063, 0.1308, 0.5236], ["O", 0.6688, 0.2097, 0.5246], ["O", 0.4762, 0.7558, 0.6057], ["O", 0.2119, 0.8965, 0.8731], ["O", 0.2137, 0.9343, 0.7485], ["Si", 0.3888, 0.5173, 0.8845], ["O", 0.782, 0.8459, 0.82], ["Si", 0.7744, 0.2631, 0.7672], ["O", 0.4024, 0.3688, 0.723], ["Si", 0.4153, 0.3444, 0.6186], ["Si", 0.3843, 0.6359, 0.7975], ["O", 0.1549, 0.5634, 0.5596], ["O", 0.1252, 0.3347, 0.9622], ["O", 0.4834, 0.8781, 0.741], ["O", 0.7243, 0.0301, 0.8751], ["O", 0.3401, 0.99, 0.6053], ["Si", 0.9996, 0.2259, 0.6087], ["Si", 0.1194, 0.0151, 0.7076], ["Si", 0.5427, 0.1503, 0.5529], ["O", 0.3529, 0.9262, 0.9764], ["O", 0.2721, 0.3518, 0.5942], ["O", 0.0782, 0.4348, 0.7198], ["O", 0.7356, 0.8337, 0.72], ["Si", 0.6122, 0.3009, 0.8978], ["Si", 0.3861, 0.002, 0.7545], ["O", 0.1427, 0.8072, 0.598], ["O", 0.4065, 0.7792, 0.8237], ["B", 0.0255, 0.046, 0.4966], ["O", 0.0464, 0.859, 0.9778], ["O", 0.7583, 0.7242, 0.9777], ["Si", 0.1841, 0.9532, 0.6178], ["O", 0.5293, 0.3868, 0.9787], ["Si", 0.8092, 0.743, 0.8605], ["O", 0.1458, 0.1735, 0.7168], ["Si", 0.8927, 0.8261, 0.7026], ["O", 0.8174, 0.3745, 0.8021], ["Si", 0.1372, 0.7728, 0.7622], ["O", 0.0291, 0.3176, 0.6499], ["O", 0.5804, 0.0067, 0.5771], ["O", 0.0257, 0.3176, 0.5673], ["Si", 0.2111, 0.2716, 0.9235], ["O", 0.768, 0.3308, 0.8814], ["Si", 0.5505, 0.6385, 0.6354], ["O", 0.0495, 0.9741, 0.4599], ["Si", 0.1692, 0.3984, 0.5573], ["O", 0.3495, 0.5266, 0.8347], ["O", 0.1174, 0.204, 0.8869], ["Si", 0.6339, 0.9257, 0.9046], ["O", 0.6321, 0.2105, 0.9418], ["O", 0.0194, 0.414, 0.854], ["O", 0.1419, 0.5831, 0.9777], ["O", 0.2809, 0.2736, 0.8338], ["B", 0.7458, 0.1935, 0.64], ["O", 0.2276, 0.3325, 0.5139], ["O", 0.9292, 0.6305, 0.5979], ["O", 0.0854, 0.3681, 0.435], ["Si", 0.1179, 0.285, 0.8402], ["Si", 0.5206, 0.406, 0.7566], ["O", 0.5226, 0.2671, 0.5882], ["Si", 0.3625, 0.8199, 0.8722], ["O", 0.2463, 0.748, 0.4347], ["O", 0.1917, 0.9408, 0.6693], ["O", 0.538, 0.8461, 0.4341], ["O", 0.6538, 0.5518, 0.4349], ["O", 0.0121, 0.7408, 0.7311], ["Si", 0.0608, 0.8824, 0.8518], ["O", 0.6887, 0.7717, 0.8943], ["O", 0.5083, 0.5664, 0.771], ["Si", 0.8532, 0.4258, 0.8482], ["O", 0.2596, 0.6632, 0.7641], ["Si", 0.2578, 0.1705, 0.5048], ["O", 0.9428, 0.1486, 0.9779], ["O", 0.4615, 0.1487, 0.4322], ["O", 0.404, 0.0581, 0.8023], ["O", 0.4736, 0.4931, 0.6302], ["O", 0.0809, 0.081, 0.6099], ["B", 0.8486, 0.647, 0.6357], ["O", 0.658, 0.953, 0.9551], ["O", 0.4045, 0.1237, 0.722], ["O", 0.5546, 0.9361, 0.66], ["O", 0.1393, 0.5713, 0.645], ["O", 0.4492, 0.656, 0.9793], ["Si", 0.5803, 0.8346, 0.7003], ["O", 0.5115, 0.3132, 0.7987], ["Si", 0.8045, 0.0105, 0.8298], ["O", 0.8905, 0.7842, 0.6547], ["O", 0.7065, 0.1655, 0.4453], ["O", 0.0835, 0.7977, 0.8088], ["O", 0.0752, 0.2615, 0.7912], ["O", 0.2333, 0.142, 0.455], ["Si", 0.0508, 0.2864, 0.7409], ["O", 0.4721, 0.9256, 0.8925], ["O", 0.8818, 0.5424, 0.6689], ["O", 0.2897, 0.4083, 0.9076], ["Si", 0.784, 0.2015, 0.4889], ["O", 0.8507, 0.4468, 0.9779], ["O", 0.8085, 0.5838, 0.8504], ["Si", 0.0913, 0.648, 0.6003], ["O", 0.8168, 0.9276, 0.4343], ["O", 0.3639, 0.4534, 0.4342], ["B", 0.3974, 0.2477, 0.7006], ["O", 0.3791, 0.2485, 0.659], ["O", 0.8965, 0.0927, 0.5056], ["Si", 0.4274, 0.2063, 0.8262], ["O", 0.3631, 0.6763, 0.8991], ["O", 0.7078, 0.6395, 0.6243], ["O", 0.9597, 0.9797, 0.7111], ["O", 0.3028, 0.16, 0.9493], ["O", 0.5116, 0.2007, 0.8701], ["O", 0.5302, 0.6845, 0.685], ["O", 0.8669, 0.3312, 0.4678], ["Si", 0.0302, 0.4726, 0.6705], ["O", 0.9578, 0.7899, 0.8804], ["O", 0.5408, 0.4549, 0.8948], ["O", 0.9501, 0.6506, 0.4347]]}, "structure_after_r2scan": {"lattice_angstrom": [[8.708, 4.354, 0.0], [-4.354, 8.708, 0.0], [0.0, 0.0, 31.755]], "sites_fractional": [["Si", 0.9687, 0.9788, 0.4148], ["Si", 0.3177, 0.1139, 0.4108], ["Si", 0.2221, 0.4076, 0.4083], ["Si", 0.5102, 0.5012, 0.4094], ["Si", 0.3931, 0.7979, 0.4096], ["Si", 0.6814, 0.8909, 0.4073], ["Si", 0.6026, 0.1871, 0.4072], ["Si", 0.9335, 0.3194, 0.4188], ["Si", 0.8029, 0.6006, 0.4104], ["Si", 0.0993, 0.6992, 0.4102], ["C", 0.2578, 0.2528, 0.3756], ["C", 0.3434, 0.9529, 0.3781], ["C", 0.4509, 0.6496, 0.3763], ["C", 0.5604, 0.3483, 0.3771], ["C", 0.6472, 0.0429, 0.3732], ["C", 0.7463, 0.7446, 0.3756], ["C", 0.8578, 0.4476, 0.3794], ["C", 0.9516, 0.1502, 0.3842], ["C", 0.0442, 0.8495, 0.3777], ["C", 0.1554, 0.5531, 0.3761], ["Si", 0.1011, 0.1991, 0.3447], ["Si", 0.1951, 0.9015, 0.3436], ["Si", 0.3019, 0.6015, 0.3421], ["Si", 0.406, 0.3007, 0.342], ["Si", 0.4955, 0.9989, 0.3416], ["Si", 0.5988, 0.6982, 0.3419], ["Si", 0.7076, 0.3996, 0.3434], ["Si", 0.8021, 0.1004, 0.3438], ["Si", 0.8973, 0.7987, 0.3425], ["Si", 0.0036, 0.4999, 0.3432], ["C", 0.15, 0.05, 0.3085], ["C", 0.45, 0.15, 0.3085], ["C", 0.35, 0.45, 0.3085], ["C", 0.65, 0.55, 0.3085], ["C", 0.55, 0.85, 0.3085], ["C", 0.85, 0.95, 0.3085], ["C", 0.75, 0.25, 0.3085], ["C", 0.05, 0.35, 0.3085], ["C", 0.95, 0.65, 0.3085], ["C", 0.25, 0.75, 0.3085], ["Si", 0.0, 0.0, 0.2742], ["Si", 0.3, 0.1, 0.2742], ["Si", 0.2, 0.4, 0.2742], ["Si", 0.5, 0.5, 0.2742], ["Si", 0.4, 0.8, 0.2742], ["Si", 0.7, 0.9, 0.2742], ["Si", 0.6, 0.2, 0.2742], ["Si", 0.9, 0.3, 0.2742], ["Si", 0.8, 0.6, 0.2742], ["Si", 0.1, 0.7, 0.2742], ["C", 0.25, 0.25, 0.24], ["C", 0.35, 0.95, 0.24], ["C", 0.45, 0.65, 0.24], ["C", 0.55, 0.35, 0.24], ["C", 0.65, 0.05, 0.24], ["C", 0.75, 0.75, 0.24], ["C", 0.85, 0.45, 0.24], ["C", 0.95, 0.15, 0.24], ["C", 0.05, 0.85, 0.24], ["C", 0.15, 0.55, 0.24], ["Si", 0.1, 0.2, 0.2057], ["Si", 0.2, 0.9, 0.2057], ["Si", 0.3, 0.6, 0.2057], ["Si", 0.4, 0.3, 0.2057], ["Si", 0.5, 1.0, 0.2057], ["Si", 0.6, 0.7, 0.2057], ["Si", 0.7, 0.4, 0.2057], ["Si", 0.8, 0.1, 0.2057], ["Si", 0.9, 0.8, 0.2057], ["Si", 1.0, 0.5, 0.2057], ["C", 0.15, 0.05, 0.1714], ["C", 0.45, 0.15, 0.1714], ["C", 0.35, 0.45, 0.1714], ["C", 0.65, 0.55, 0.1714], ["C", 0.55, 0.85, 0.1714], ["C", 0.85, 0.95, 0.1714], ["C", 0.75, 0.25, 0.1714], ["C", 0.05, 0.35, 0.1714], ["C", 0.95, 0.65, 0.1714], ["C", 0.25, 0.75, 0.1714], ["Si", 0.0, 0.0, 0.1371], ["Si", 0.3, 0.1, 0.1371], ["Si", 0.2, 0.4, 0.1371], ["Si", 0.5, 0.5, 0.1371], ["Si", 0.4, 0.8, 0.1371], ["Si", 0.7, 0.9, 0.1371], ["Si", 0.6, 0.2, 0.1371], ["Si", 0.9, 0.3, 0.1371], ["Si", 0.8, 0.6, 0.1371], ["Si", 0.1, 0.7, 0.1371], ["C", 0.25, 0.25, 0.1028], ["C", 0.35, 0.95, 0.1028], ["C", 0.45, 0.65, 0.1028], ["C", 0.55, 0.35, 0.1028], ["C", 0.65, 0.05, 0.1028], ["C", 0.75, 0.75, 0.1028], ["C", 0.85, 0.45, 0.1028], ["C", 0.95, 0.15, 0.1028], ["C", 0.05, 0.85, 0.1028], ["C", 0.15, 0.55, 0.1028], ["Si", 0.1021, 0.2031, 0.0679], ["Si", 0.2004, 0.9047, 0.069], ["Si", 0.2957, 0.6021, 0.0697], ["Si", 0.3972, 0.2994, 0.0665], ["Si", 0.5041, 0.0015, 0.0669], ["Si", 0.6019, 0.6999, 0.0699], ["Si", 0.6989, 0.3979, 0.0691], ["Si", 0.7958, 0.0998, 0.0671], ["Si", 0.8981, 0.801, 0.0691], ["Si", 0.9987, 0.5022, 0.0704], ["C", 0.1554, 0.0548, 0.0319], ["C", 0.4558, 0.15, 0.0286], ["C", 0.3372, 0.4535, 0.0338], ["C", 0.6489, 0.5489, 0.0369], ["C", 0.5552, 0.847, 0.0345], ["C", 0.8458, 0.9479, 0.0329], ["C", 0.7453, 0.2509, 0.032], ["C", 0.0448, 0.3556, 0.0364], ["C", 0.9497, 0.6508, 0.0365], ["C", 0.2481, 0.7537, 0.0367], ["Si", 0.9981, 0.0039, 0.0016], ["Si", 0.3138, 0.0758, 0.9956], ["Si", 0.1737, 0.4329, 0.0005], ["Si", 0.4916, 0.515, 0.0055], ["Si", 0.4013, 0.7928, 0.0044], ["Si", 0.7069, 0.8694, 0.9983], ["Si", 0.5971, 0.2355, 0.9931], ["Si", 0.9017, 0.2984, 0.0013], ["Si", 0.8037, 0.5859, 0.0041], ["Si", 0.0945, 0.7169, 0.0036], ["O", 0.1425, 0.0565, 0.5228], ["Si", 0.5195, 0.8982, 0.6118], ["O", 0.7747, 0.0978, 0.7954], ["O", 0.9978, 0.0002, 0.8388], ["O", 0.8619, 0.1577, 0.6119], ["O", 0.917, 0.2157, 0.7347], ["O", 0.684, 0.3219, 0.7401], ["O", 0.6811, 0.1884, 0.6679], ["O", 0.4181, 0.1063, 0.5241], ["O", 0.6768, 0.1969, 0.5238], ["O", 0.5126, 0.7331, 0.6049], ["O", 0.2361, 0.8774, 0.8718], ["O", 0.2364, 0.9099, 0.7497], ["Si", 0.4068, 0.4987, 0.8831], ["O", 0.8042, 0.8274, 0.8212], ["Si", 0.7973, 0.2429, 0.7683], ["O", 0.4232, 0.3443, 0.7241], ["Si", 0.4343, 0.3213, 0.6198], ["Si", 0.4056, 0.6131, 0.7966], ["O", 0.1817, 0.5401, 0.5616], ["O", 0.1327, 0.3349, 0.961], ["O", 0.505, 0.8549, 0.7406], ["O", 0.7495, 0.013, 0.8761], ["O", 0.3663, 0.9623, 0.6058], ["Si", 0.0256, 0.1998, 0.6104], ["Si", 0.1441, 0.9904, 0.7086], ["Si", 0.5564, 0.1303, 0.5526], ["O", 0.356, 0.9241, 0.9766], ["O", 0.2905, 0.324, 0.5956], ["O", 0.1046, 0.409, 0.7215], ["O", 0.7581, 0.8162, 0.7213], ["Si", 0.6327, 0.2856, 0.8982], ["Si", 0.4095, 0.9785, 0.7554], ["O", 0.1673, 0.7815, 0.6008], ["O", 0.4286, 0.7577, 0.822], ["B", 0.0332, 0.0382, 0.4957], ["O", 0.0469, 0.8582, 0.9777], ["O", 0.7596, 0.7224, 0.9783], ["Si", 0.2112, 0.9283, 0.6193], ["O", 0.5297, 0.3826, 0.9782], ["Si", 0.8312, 0.7251, 0.8619], ["O", 0.1689, 0.1478, 0.719], ["Si", 0.9137, 0.8026, 0.7031], ["O", 0.8386, 0.358, 0.8021], ["Si", 0.1589, 0.7485, 0.7629], ["O", 0.0584, 0.2892, 0.6517], ["O", 0.6025, 0.9871, 0.5761], ["O", 0.046, 0.2953, 0.5694], ["Si", 0.2202, 0.2648, 0.9244], ["O", 0.789, 0.3139, 0.8814], ["Si", 0.5765, 0.612, 0.6355], ["O", 0.0525, 0.9673, 0.4589], ["Si", 0.1898, 0.3749, 0.5588], ["O", 0.3656, 0.5046, 0.8333], ["O", 0.1293, 0.1908, 0.8881], ["Si", 0.6543, 0.9101, 0.9048], ["O", 0.647, 0.2072, 0.9438], ["O", 0.0413, 0.3996, 0.8529], ["O", 0.1419, 0.5818, 0.9773], ["O", 0.3006, 0.2459, 0.8352], ["B", 0.769, 0.1757, 0.641], ["O", 0.2453, 0.3127, 0.5148], ["O", 0.9559, 0.6024, 0.5997], ["O", 0.0876, 0.3643, 0.4346], ["Si", 0.1379, 0.2663, 0.8412], ["Si", 0.5418, 0.3821, 0.7574], ["O", 0.5392, 0.2452, 0.5885], ["Si", 0.3861, 0.8006, 0.8706], ["O", 0.2479, 0.7478, 0.4336], ["O", 0.221, 0.918, 0.6707], ["O", 0.539, 0.8466, 0.4332], ["O", 0.6547, 0.5509, 0.434], ["O", 0.033, 0.7191, 0.7318], ["Si", 0.0839, 0.8602, 0.852], ["O", 0.7115, 0.7562, 0.8955], ["O", 0.5311, 0.5434, 0.7708], ["Si", 0.8746, 0.4091, 0.8484], ["O", 0.2813, 0.6392, 0.763], ["Si", 0.27, 0.15, 0.505], ["O", 0.9453, 0.1483, 0.9782], ["O", 0.4645, 0.15, 0.4311], ["O", 0.429, 0.0351, 0.803], ["O", 0.4888, 0.4723, 0.6307], ["O", 0.1085, 0.0557, 0.6105], ["B", 0.8723, 0.6137, 0.6371], ["O", 0.6664, 0.9473, 0.9545], ["O", 0.427, 0.0993, 0.7226], ["O", 0.5821, 0.9156, 0.6599], ["O", 0.1661, 0.5445, 0.6468], ["O", 0.4495, 0.6536, 0.9793], ["Si", 0.6047, 0.8139, 0.7004], ["O", 0.5304, 0.2911, 0.7997], ["Si", 0.8288, 0.9913, 0.8311], ["O", 0.9044, 0.7536, 0.656], ["O", 0.7111, 0.1678, 0.4443], ["O", 0.1057, 0.7717, 0.8094], ["O", 0.0948, 0.238, 0.7926], ["O", 0.2407, 0.1293, 0.4553], ["Si", 0.0732, 0.2612, 0.7425], ["O", 0.495, 0.9076, 0.8899], ["O", 0.9094, 0.5118, 0.6703], ["O", 0.3038, 0.3952, 0.9063], ["Si", 0.7912, 0.199, 0.4877], ["O", 0.851, 0.4454, 0.9778], ["O", 0.8283, 0.5665, 0.8509], ["Si", 0.1176, 0.622, 0.6024], ["O", 0.8185, 0.9289, 0.4335], ["O", 0.3655, 0.4527, 0.4334], ["B", 0.4184, 0.2235, 0.7016], ["O", 0.3996, 0.2245, 0.66], ["O", 0.9079, 0.0942, 0.5043], ["Si", 0.449, 0.1832, 0.8276], ["O", 0.3863, 0.658, 0.8972], ["O", 0.733, 0.5952, 0.6249], ["O", 0.9839, 0.9559, 0.709], ["O", 0.3109, 0.1559, 0.9504], ["O", 0.5361, 0.1802, 0.8708], ["O", 0.5584, 0.6635, 0.6846], ["O", 0.8696, 0.3319, 0.4676], ["Si", 0.0583, 0.4442, 0.6722], ["O", 0.9815, 0.7694, 0.881], ["O", 0.5587, 0.4371, 0.8928], ["O", 0.9512, 0.6502, 0.4337]]}, "definitions": "The barrier for holes is the channel's valence edge less the insulator's, and that for electrons is the insulator's conduction edge less the channel's. By our own rule, the glass's valence edge passes over one filled level for every 20 anions, which in oxides usually puts it 0.2 to 0.7 eV under the highest, and with nitrogen can put it further. Its conduction edge passes over up to as many empty levels that are spread over fewer than ten atoms.", "run_times": ["r²SCAN and HSE06 on the channel's crystal in our DFT code (8 atoms): 9 s on 16 vCPUs (AMD EPYC).", "melt, quench and vibrations of the glass with PET-MAD, 6 runs (118 atoms): 2,269 to 2,342 s each on 4 vCPUs (AMD EPYC).", "r²SCAN relaxation of the glass in our DFT code, 6 runs (118 atoms): 123 to 298 s each on 16 vCPUs (AMD EPYC).", "levels of the glass in our DFT code, once with HSE06 and twice with dielectric-dependent PBE0, 6 runs (118 atoms): 240 to 403 s each on 16 vCPUs (AMD EPYC, Intel Xeon).", "melt and quench of the insulator on the channel with PET-MAD, 10 runs (253 atoms): 647 to 1,498 s each on 16 vCPUs (AMD EPYC, Intel Xeon).", "r²SCAN relaxation of the stack in our DFT code, 10 runs (253 atoms): 77 to 260 s each on 16 vCPUs (AMD EPYC, Intel Xeon)."]}